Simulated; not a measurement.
{"formula": "Ba5La3Te8", "space_group": "R-3m", "property": "orbital make-up of the electronic states", "method": {"name": "r²SCAN+rVV10, with Löwdin's projections of the states", "program": "our DFT code", "known_error": "In our tests on 61 crystals, our DFT code and VASP agreed within 0.05 eV on a centre and 1 point on a share nine times in ten, but another choice of orbitals often changes a share by 10 to 60% of itself, and typically moves a centre by 0.1 eV, or by 0.3 for an early metal's d and 0.7 for a metal's p."}, "notes": ["Our DFT code projects the states on free atoms' orbitals, made orthogonal by Löwdin's method, and our own script averages over energy, so counts and shares are approximate.", "A shell's centre is the mean energy of the middle 80% of its filled states, over all its element's atoms, and its marks are the means around their 10% and 90% points. Its count includes its share of the bonds, so a formally empty shell has one too.", "Energies are from the Fermi level, and states are counted down to −12 eV, or −17 for Ba 5p, La 5d, Te 5s and Te 5p. A shell may have gaps between its marks, so its centre is a mean and needn't be a level. Weight in a distant band can pull a mark far out, and the centre too.", "Densities of states are of both spins, and are converged to about 5%, except beside narrow peaks and in dips. Those at the Fermi level are averaged over about 0.1 eV, so beside a steep edge they take in its tail.", "The rest of the states lies in shells that aren't named, such as most elements' outer s, or in no orbital, as between the atoms. Most metals' empty p shells aren't projected on, so their neighbours' counts and shares take in part of that weight.", "The empty d shell of Ba is projected on for the shares, and not for the counts.", "The d shells of Ba and La are wide enough to take in part of the neighbours' states, so their weight in the filled states and at the Fermi level can be too high.", "The f shell of La is empty in the free atom, so its count is mixed in from other states, and its weight in the filled states and at the Fermi level depends much on the projection.", "These states are calculated without spin–orbit coupling, which would split Ba 5p and Te 5p."], "structure": {"cell": {"a": 9.535, "c": 23.676}, "sites": [["Ba", "3a", 0, 0, 0], ["Ba", "3b", 0, 0, 0.5], ["Ba", "9d", 0.5, 0, 0.5], ["La", "9e", 0.5, 0, 0], ["Te", "6c", 0, 0, 0.2567], ["Te", "18h", 0.1616, 0.8384, 0.5884]], "relaxed_in": "r²SCAN+rVV10", "starting_structure": "a calculated one from the Alexandria database"}, "values": {"filled_shells": {"Ba 5p": {"electrons_per_atom": 6.0, "centre_eV": -14.59, "lower_mark_eV": -14.8, "upper_mark_eV": -13.8}, "La 5d": {"electrons_per_atom": 2.1, "centre_eV": null, "lower_mark_eV": null, "upper_mark_eV": -0.2}, "La 4f": {"electrons_per_atom": 0.2, "centre_eV": -2.56, "lower_mark_eV": -4.5, "upper_mark_eV": -0.1}, "Te 5s": {"electrons_per_atom": 1.8, "centre_eV": -11.81, "lower_mark_eV": -12.8, "upper_mark_eV": -11.5}, "Te 5p": {"electrons_per_atom": 5.0, "centre_eV": -3.53, "lower_mark_eV": -4.4, "upper_mark_eV": -2.9}}, "states_at_the_fermi_level_per_eV_per_atom": 0.44, "mean_states_per_eV_per_atom_in_ranges_from_the_fermi_level": {"−1.5 to 0 eV": 0.12, "−0.3 to 0 eV": 0.34, "0 to 0.3 eV": 0.48, "0 to 1.5 eV": 2.16}, "shares_at_the_fermi_level_percent": {"La 5d": 46, "Ba 5d": 36, "La 4f": 7, "Te 5p": 6, "the rest": 5}, "states_at_the_fermi_level_per_eV_per_atom_of_its_element": {"Ba 5d": 0.5, "La 5d": 1.07, "La 4f": 0.17, "Te 5s": 0.002, "Te 5p": 0.051}}, "ground_state": {"method": "r²SCAN+rVV10", "program": "our DFT code", "energy_above_hull_meV_per_atom": 33, "magnetic_order": "none"}, "notes_on_the_results": {"notes": ["Part of La 5d lies far down, among the s bands, which pull its lower mark down to −8.7 eV, and can pull its centre too, which comes out at −3.18 eV, so neither is given as a value.", "Within 1.5 eV of the Fermi level the density of states, per eV and atom and averaged over about 0.1 eV, is highest (7.63) at +1.05 eV. It stays above half of that from +0.93 to +1.18 eV. Unaveraged, it is under 0.002, as in a gap or a very light band, from about −2.36 to −0.86 eV."]}, "run_times": {"this_property": ["Our DFT code, r²SCAN+rVV10 single point with density of states, 2 runs (16 atoms, 5×5×5 k-mesh, 9×9×9 k-mesh for the density of states): 42 to 82 s each on 16 vCPUs.", "Of these, the runs added for the analysis of the shells (methods run: r²SCAN+rVV10) used 22 vCPU-minutes.", "Of these, the runs added for the analysis of the Fermi level (methods run: r²SCAN+rVV10) used 11 vCPU-minutes.", "A calculation may also rest on runs that weren't added for it."]}}